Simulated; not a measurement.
{"formula": "Au", "space_group": "Fm-3m", "property": "sound speeds, the Debye temperature, and rough estimates of the thermal conductivity", "method": {"name": "Christoffel's equation for sound, starting from the crystal as relaxed in vdW-DF2", "program": "VASP 6.6.1", "run_in": "vdW-DF2", "by_quantity": ["Debye temperature, longitudinal speed of sound, transverse speed of sound: vdW-DF2, from the elastic constants"], "in_general": "The elastic constants, from strained cells in the ground state's own method, give the speeds and the Debye temperature. Cahill's model gives the conductivity of a glass, and Slack's formula a rough one for the crystal, with no scattering calculated and the anharmonicity guessed from Poisson's ratio. In our test on 51 measured crystals, with r²SCAN's elastic constants, Slack's was typically off by a factor of 2.6, either way. The ground state's own program gives the stresses. Our own scripts fit the elastic constants to them, and apply the published formulas."}, "structure": {"cell": {"a": 4.345}, "sites": [["Au", "4a", 0, 0, 0]], "relaxed_in": "vdW-DF2", "starting_structure": "a measured one from the Crystallography Open Database"}, "values": {"longitudinal_sound_speed_of_a_polycrystal_in_km/s": 2.43, "shear_sound_speed_of_a_polycrystal_in_km/s": 0.57, "Debye_mean_of_the_sound_speeds_in_km/s": 0.65, "highest_sound_speed_in_any_direction_in_km/s": 2.45, "lowest_sound_speed_in_any_direction_in_km/s": 0.5, "acoustic_impedance_of_a_polycrystal_in_MRayl": 38.8, "Debye_temperature_from_the_elastic_constants_in_K": 71, "least_lattice_thermal_conductivity_at_300_K_by_Cahill's_model_in_W/(m_K)": 0.26, "lattice_thermal_conductivity_at_300_K_by_Slack's_formula_in_W/(m_K)": null}, "notes_on_the_results": {"notes": ["Sound, from the elastic constants by VASP's vdW-DF2: in a polycrystal 2.43 km/s lengthwise and 0.57 in shear, from a bulk modulus of 87.2 GPa, a shear modulus of 5.2 GPa and a density of 15.95 g/cm³. Its acoustic impedance is 38.8 MRayl.", "The three waves' speeds in km/s are 2.41, 0.63 and 0.63 along a. Over all directions they range from 0.50 to 2.45.", "Debye temperature: 71 K, from a mean speed of 0.65 km/s, which is over the single crystal's directions and weights the slowest waves most.", "Cahill's model gives 0.26 W/(m K) at 300 K for the conductivity that its lattice would have as a glass, which is roughly the least that it could have.", "In vdW-DF2 it is a metal, whose electrons carry and scatter heat, so Slack's estimate is left out."]}, "run_times": {"this_calculation": ["The learned potential PET-OMat, finite-difference Hessian to precondition DFT's relaxation, 2 runs (1 atom): 1 s each on 4 vCPUs (AMD EPYC).", "VASP, vdW-DF2 relaxation in a fixed cell for the elastic constants, 2 runs (1 atom, 27×27×27 k-mesh, 1 step): 90 s to 2.2 min each on 16 vCPUs.", "Together these used 60 vCPU-minutes."]}}